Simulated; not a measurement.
{"formula": "BaSiH6", "space_group": "R-3m", "property": "spin–orbit splittings at the band edges", "method": {"name": "r²SCAN with spin–orbit coupling", "program": "dft", "known_error": "In our tests on 11 semiconductors with no atom heavier than tellurium, r²SCAN's split-off energies were typically 5% under the measured ones (in Carrier and Wei, arXiv:cond-mat/0403409), while its gaps are usually too narrow, and its spin splittings have had only one test against measurement (Sakano et al., arXiv:1205.3005)."}, "notes": ["The bands, and so the gap, were made self-consistent with spin–orbit coupling, with no atom moved.", "The crystal has an inversion, which with time reversal keeps every level twofold, so no band's spins are split.", "Coordinates of k are in the reciprocal axes of the conventional cell.", "The remaining notes are on the crystal's structure and ground state.", "The gap in r²SCAN is typically 20 to 30% too narrow, by our tests."], "caution": "The crystal's structure or ground state is in some doubt; see the notes after the results.", "structure": {"cell": {"a": 4.853, "c": 12.655}, "sites": [["Ba", "3a", 0, 0, 0], ["Si", "3b", 0, 0, 0.5], ["H", "18h", 0.1558, 0.8442, 0.4288]], "relaxed_in": "r²SCAN", "starting_structure": "a calculated one from the Alexandria database"}, "values": {"r²SCAN_gap_without_the_coupling_eV": 2.22, "r²SCAN_gap_with_the_coupling_eV": 2.22, "valence_top_at": "zone-boundary point k = (0, 0.5, 1)", "conduction_bottom_at": "Γ", "valence_spin_splitting_meV": 0, "valence_spin_splitting_coefficient_α_eV_Å": 0, "conduction_spin_splitting_meV": 0, "conduction_spin_splitting_coefficient_α_eV_Å": 0}, "ground_state": {"method": "r²SCAN", "program": "dft", "energy_above_hull_meV_per_atom": 12, "magnetic_order": "none"}, "notes_on_the_results": {"notes": ["Without the coupling, neither edge is a threefold level that lies clear of the other bands, so no split-off energy is given.", "The remaining notes are on the crystal's structure and ground state.", "The crystal lies 12 meV per atom above another structure of this formula, one from our own calculations in space group C2/c."]}, "run_times": {"this_property": ["r²SCAN+SOC single point with band energies (8 atoms, 5×5×5 k-mesh, with a search for the band edges over many further k-points): 5 s on 16 vCPUs (Intel Xeon)."]}}